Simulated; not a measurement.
{"what": "The least recoil energy that knocks TiF off a surface, as in sputtering and in the ion step of plasma atomic layer etching", "surface": "bare TiN(100), then modified (added F: 8 in the cell, or 11.2 per nm²)", "kick": "It's given to the group TiF, led by its Ti, along the outward normal. All its atoms get the same velocity, whereas a real collision usually hits one. Of a recoil of the Ti alone, only 72% would be the motion of the group as a whole, so its threshold could be quite different.", "series": "Other records change the material, its ending, the modifier, its coverage, the kicked atoms or the angle.", "method": "Born–Oppenheimer molecular dynamics in plane-wave PAW DFT, with r²SCAN in VASP, a cutoff of 400 eV and no dipole correction. It has a shifted 2×2 mesh, Gaussian smearing of 0.2 eV, whose free energy it follows, and the PAW files F, N and Ti_pv.", "search": "The kicked atoms are given one common velocity, and the rest start still, at 0 K. Velocity Verlet moves them on VASP's forces, with no thermostat and a time step that keeps each move under about 0.1 Å. As bonds stretch, the electrons are solved again from spin-polarised starts, and a lower state is taken. A trial near the threshold then goes back to about where that state became the lower. The energy that it still gains is added to the outward motion of the kicked atoms and their ligands. A trial ends once the leading atom has turned back, or has come clear, with whatever it carries, by 2.5 Å more than the covalent radii's sum and at least 4 Å, or by 0.8 Å less once it's over the whole slab and pulled by under 0.2 eV/Å. One that does neither in 1.6 ps or 700 steps, or that nears the slab's next image, counts as not leaving. One that is clear counts as leaving if it has energy to spare. That is its kinetic energy along the normal, less the binding that remains and the numerical drift of the total energy, of which a hot molecule, or one with atoms that weren't kicked, is charged only its rise's share. The binding comes from the slab and the fragment calculated apart, each neutral and as it stands. Kicks are tried until one that takes it off and one that doesn't lie within 6%. That assumes that a stronger kick never does less, which can fail where the atom runs into others or can take them with it. Where that seemed likely, a weaker kick was tried too.", "limits": "This is one site and one direction, and counts only the first flight. What leaves is taken to be neutral, and the electrons stay in their lowest state that was found. Their total spin is free to change, which a real flight may be too quick for, and would then cost more. There are no vibrations, which would spread the threshold, and no spin–orbit coupling, which would lower it for a heavy open-shell atom. It isn't the ion energy at which sputtering begins, since an ion passes on only part of its energy, and that has to be turned outwards.", "check_against_measurements": "Three thresholds in r²SCAN were checked against electron-beam damage. A threshold's largest part is the energy to free an atom, which was checked by 24 elements' cohesive energies, without zero-point or spin–orbit terms. In r²SCAN those are a mean of 0.36 eV (6%) off, and the differences between elements 0.51 eV (25%), of which 94% have the right sign. The three thresholds meet the marks that were set beforehand, and those differences miss theirs, of 20%. Neither check has a surface of this sort, so it's unchecked.", "slab": "Ti₃₂F₈N₃₂, over 71 Å². The slab was cut from the bulk crystal, with 4 atomic layers. The lowest 2 are held at the bulk's places. The modified layer is the lowest, in r²SCAN+rVV10 in our DFT code, of those that learned potentials proposed after 12,146 trial structures. A plasma leaves a layer that is less ordered, and often thicker. Its lattice is r²SCAN+rVV10's, from our DFT code. Its free atoms were relaxed in r²SCAN in VASP, to a largest force of 0.02 eV/Å.", "threshold_in_r²SCAN": {"eV": 9.63, "between_eV": [9.354, 9.868], "found": "where the spare energy vanishes, by interpolation", "the_Ti_leaves_just_above_it_as": "TiF", "ratio_to_the_frozen_removal_energy": 1.16}, "the_kicked_atoms": {"about": "In r²SCAN, before the kick. Bonds are judged by distance, up to 1.25 times the covalent radii's sum, but none is counted between a compound's cations, and only one for an H on a non-metal. Bader's charges scatter by about 0.1 e between like atoms.", "kicked_mass_Da": 66.9, "depth_of_the_Ti_under_the_highest_atom_Å": 1.76, "bonds_to_the_rest_Å": {"Ti–N": [2.13, 2.13, 2.13, 2.13, 2.32]}, "bonds_within_the_group_Å": {"Ti–F": [1.75]}, "Bader_charges_e": {"the_kicked_Ti": 2.04, "the_whole_group": 1.48, "mean_of_the_atoms_that_hold_it": {"N": -1.64}}}, "frozen_removal_energy": {"about": "The energy to take the kicked atoms far away with every atom frozen, theirs and the slab's, as single points on the r²SCAN structure. The slab and the free atoms are each neutral, and each the lowest that a few starting spins led to. The other methods start from r²SCAN's electronic states, and only rVV10 has long-range dispersion. Nothing relaxes, so it's more than a desorption energy.", "eV": {"r²SCAN": 8.33, "r²SCAN+rVV10": 8.72, "PBEsol": 9.16, "RPBE": 7.33}, "the_methods": "agree that it costs energy", "spread_eV": 1.83, "spread_%_of_r²SCAN's": 22.0, "moments_in_r²SCAN_μB": {"free TiF": 3, "the slab that is left": 0.0}}, "trials_in_r²SCAN": [{"kick_eV": 9.354, "outcome": "TiF comes clear, but would fall back", "after_fs": 222, "steps_calculated": 99, "highest_rise_of_the_group's_centre_Å": 5.51, "kinetic_energy_along_the_normal_eV": 0.3, "binding_that_remains_eV": 0.69, "spare_eV": -0.39, "gained_by_changes_of_spin_state_eV": 0.07, "drift_of_the_total_energy_%_of_the_kick": -0.1}, {"kick_eV": 9.868, "outcome": "TiF leaves", "after_fs": 198, "steps_calculated": 81, "highest_rise_of_the_group's_centre_Å": 6.0, "kinetic_energy_along_the_normal_eV": 1.11, "binding_that_remains_eV": 0.67, "spare_eV": 0.32, "gained_by_changes_of_spin_state_eV": 0.3, "drift_of_the_total_energy_%_of_the_kick": 1.4}, {"kick_eV": 11.96, "outcome": "TiF leaves", "after_fs": 150, "steps_calculated": 70, "highest_rise_of_the_group's_centre_Å": 6.13, "kinetic_energy_along_the_normal_eV": 3.47, "binding_that_remains_eV": 0.64, "spare_eV": 2.74, "gained_by_changes_of_spin_state_eV": 0.26, "drift_of_the_total_energy_%_of_the_kick": 0.7}], "tests_of_the_method": {"The frozen removal energy in r²SCAN on a shifted 4×4 mesh": {"eV": 8.53, "difference_eV": 0.21, "difference_%": 2.5}, "The whole search in r²SCAN with half the time step": {"eV": 9.59, "difference_eV": -0.05, "difference_%": -0.5, "between_eV": [9.36, 9.875]}}, "structure": {"about": "In Å, with atoms counted from 0.", "cell": [[8.449, 0.0, 0.0], [0.0, 8.449, 0.0], [0.0, 0.0, 22.3]], "symbols": ["Ti", "Ti", "Ti", "Ti", "Ti", "Ti", "Ti", "Ti", "N", "N", "N", "N", "N", "N", "N", "N", "Ti", "Ti", "Ti", "Ti", "Ti", "Ti", "Ti", "Ti", "N", "N", "N", "N", "N", "N", "N", "N", "Ti", "Ti", "Ti", "Ti", "N", "N", "N", "N", "Ti", "Ti", "Ti", "Ti", "N", "N", "N", "N", "F", "F", "F", "F", "Ti", "Ti", "Ti", "Ti", "N", "N", "N", "N", "Ti", "Ti", "Ti", "Ti", "N", "N", "N", "N", "F", "F", "F", "F"], "positions": [[2.112, 4.224, 2.0], [4.224, 6.336, 2.0], [2.112, 0.0, 2.0], [4.224, 2.112, 2.0], [6.336, 4.224, 2.0], [0.0, 6.336, 2.0], [6.336, 0.0, 2.0], [0.0, 2.112, 2.0], [4.224, 4.224, 2.0], [6.336, 6.336, 2.0], [4.224, 0.0, 2.0], [6.336, 2.112, 2.0], [0.0, 4.224, 2.0], [2.112, 6.336, 2.0], [0.0, 0.0, 2.0], [2.112, 2.112, 2.0], [4.224, 4.224, 4.112], [6.336, 6.336, 4.112], [4.224, 0.0, 4.112], [6.336, 2.112, 4.112], [0.0, 4.224, 4.112], [2.112, 6.336, 4.112], [0.0, 0.0, 4.112], [2.112, 2.112, 4.112], [6.336, 4.224, 4.112], [0.0, 6.336, 4.112], [6.336, 0.0, 4.112], [0.0, 2.112, 4.112], [2.112, 4.224, 4.112], [4.224, 6.336, 4.112], [2.112, 0.0, 4.112], [4.224, 2.112, 4.112], [6.337, 4.224, 6.253], [0.0, 6.336, 6.253], [2.112, 4.224, 6.253], [4.224, 6.336, 6.253], [0.0, 4.224, 6.277], [2.112, 6.337, 6.277], [4.224, 4.224, 6.277], [6.337, 6.336, 6.277], [0.0, 4.225, 8.596], [2.112, 6.337, 8.597], [4.224, 4.224, 8.596], [6.336, 6.337, 8.597], [2.112, 4.225, 8.308], [4.224, 6.337, 8.308], [6.336, 4.225, 8.308], [0.0, 6.337, 8.308], [2.112, 6.34, 10.353], [6.336, 2.116, 10.352], [4.224, 4.224, 10.352], [0.0, 4.224, 10.352], [6.337, 0.0, 6.253], [0.0, 2.112, 6.253], [2.112, 0.0, 6.253], [4.224, 2.112, 6.253], [0.0, 0.0, 6.277], [2.112, 2.112, 6.277], [4.224, 0.0, 6.277], [6.337, 2.112, 6.277], [0.0, 0.0, 8.596], [2.112, 2.112, 8.597], [4.225, 0.0, 8.596], [6.337, 2.113, 8.597], [2.112, 0.001, 8.308], [4.224, 2.112, 8.308], [6.336, 0.001, 8.308], [0.0, 2.112, 8.308], [2.112, 2.116, 10.352], [4.225, -0.001, 10.352], [0.0, -0.001, 10.352], [6.336, 6.34, 10.352]], "held_atoms": [0, 1, 2, 3, 4, 5, 6, 7, 8, 9, 10, 11, 12, 13, 14, 15, 16, 17, 18, 19, 20, 21, 22, 23, 24, 25, 26, 27, 28, 29, 30, 31], "kicked_atoms": [40, 51], "direction_of_the_kick": [0, 0, 1], "moves_of_over_0.2_Å_by_the_end_of_the_trial_at_9.868_eV": {"Ti 35": [0.0, -0.05, 0.22], "Ti 40": [0.21, 0.09, 5.98], "Ti 41": [-0.25, -0.24, 0.16], "Ti 43": [0.19, -0.2, 0.14], "F 48": [-0.28, -0.27, 0.19], "F 49": [0.16, 0.15, 0.16], "F 51": [0.05, 0.01, 6.05], "Ti 52": [0.05, 0.0, 0.21], "Ti 54": [-0.05, 0.0, 0.22], "Ti 55": [-0.01, 0.05, 0.21], "Ti 61": [-0.24, 0.22, 0.15], "Ti 62": [-0.01, 0.0, 0.22], "Ti 63": [0.18, 0.18, 0.13], "F 68": [-0.26, 0.23, 0.19], "F 69": [-0.01, 0.0, 0.22], "F 71": [0.19, -0.21, 0.17]}}, "run_times": ["r²SCAN relaxation in VASP (72 atoms): 1,376 s on 32 vCPUs (AMD EPYC).", "single point in VASP (r²SCAN), 9 runs (70 to 72 atoms): 171 to 793 s each on 32 vCPUs (AMD EPYC, Intel Xeon).", "single points of a free atom or molecule in VASP, in several spin states (r²SCAN), 6 runs (2 atoms): 152 to 361 s each on 16 vCPUs (AMD EPYC, Intel Xeon).", "a leg of a r²SCAN trajectory in VASP, 25 runs (72 atoms): 2,059 to 10,183 s each on 32 vCPUs (AMD EPYC, Intel Xeon).", "single points in VASP (r²SCAN, r²SCAN+rVV10, PBEsol, RPBE), 2 runs (70 to 72 atoms): 412 to 496 s each on 32 vCPUs (AMD EPYC).", "single points of a free atom or molecule in VASP, in several spin states (r²SCAN, r²SCAN+rVV10, PBEsol, RPBE) (2 atoms): 206 s on 16 vCPUs (AMD EPYC).", "r²SCAN single point in VASP, with Bader's charges by critic2 (72 atoms): 188 s on 32 vCPUs (Intel Xeon)."]}